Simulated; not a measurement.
{"material": "amorphous Ag₂₃Sb₂₃Se₂₇Te₂₇", "nominal_atomic_percent": {"Ag": 23.0, "Sb": 23.0, "Se": 27.0, "Te": 27.0}, "how_its_cells_were_made": "The learned potential PET-MAD-S 1.6 cooled 6 melts of about 100 atoms (starting temperature 900 to 1200 K) at 7.4 to 9.3 K/ps, under 1 GPa and with its pressure corrected to DFT's, to 45% of their starting temperature, and then to 300 K in a few ps. VASP, in r²SCAN+rVV10 without spin, then relaxed each glass's atoms and volume at 0 K. The melts were cooled under a load, which was chosen to bring six trial glasses near their measured densities. So fast a quench leaves more disorder than a real glass has, and the composition may really crystallise or unmix.", "cell": "Number 4 of 6. One cell's values scatter about the glass's.", "atoms_in_the_cell": {"Ag": 23, "Sb": 23, "Se": 27, "Te": 27}, "structure": {"method": "A learned potential's quench, last relaxed in r²SCAN+rVV10 by our DFT code.", "cubic_cell_side_angstrom": 14.248, "positions_angstrom": {"Ag": [[11.37, 1.52, 5.19], [5.94, 11.13, 9.23], [5.27, 1.39, 7.26], [0.59, 2.81, 0.22], [5.21, 13.69, 10.52], [8.29, 8.84, 1.34], [2.02, 7.44, 9.96], [7.18, 10.19, 6.84], [12.22, 10.88, 2.71], [10.18, 0.15, 10.15], [2.5, 12.83, 10.02], [6.3, 4.17, 12.26], [11.17, 8.57, 1.12], [4.23, 6.76, 2.63], [4.46, 8.51, 8.76], [4.63, 2.01, 13.67], [7.15, 9.33, 3.99], [4.43, 10.57, 6.78], [11.58, 7.53, 11.62], [9.03, 0.16, 4.0], [5.48, 5.73, 7.92], [0.08, 11.17, 13.01], [7.28, 11.6, 13.0]], "Sb": [[13.77, 0.72, 8.16], [1.22, 6.72, 13.26], [9.32, 4.07, 0.12], [12.29, 3.85, 2.83], [11.11, 12.37, 7.15], [1.3, 11.89, 4.78], [4.49, 7.86, 13.38], [12.03, 1.04, 1.52], [9.85, 10.04, 9.86], [7.48, 2.26, 8.87], [10.62, 11.92, 13.27], [0.24, 11.34, 8.97], [13.02, 7.6, 8.17], [1.41, 9.23, 1.6], [3.04, 3.7, 5.41], [3.01, 7.96, 5.04], [11.08, 3.58, 8.42], [0.25, 1.04, 3.84], [6.24, 2.94, 3.02], [0.01, 14.09, 12.16], [3.51, 12.48, 14.11], [5.05, 13.43, 4.53], [2.88, 3.88, 10.69]], "Se": [[10.67, 7.19, 9.06], [1.3, 3.16, 2.68], [13.09, 10.7, 6.89], [4.92, 2.33, 11.07], [5.56, 13.58, 13.04], [1.64, 6.63, 1.73], [2.05, 0.43, 13.64], [9.74, 10.09, 7.18], [12.22, 1.87, 10.07], [9.66, 1.56, 7.5], [6.85, 1.48, 5.08], [2.51, 4.31, 13.35], [8.65, 2.09, 11.29], [1.67, 0.51, 5.96], [5.62, 13.78, 2.01], [1.39, 0.98, 10.04], [3.95, 3.55, 7.82], [13.68, 8.79, 14.23], [7.86, 4.73, 8.56], [1.68, 5.86, 5.87], [0.1, 9.56, 3.79], [5.18, 4.92, 4.34], [12.72, 12.27, 0.52], [12.69, 1.83, 13.38], [3.7, 11.01, 4.2], [10.24, 9.31, 12.98], [1.28, 13.22, 2.56]], "Te": [[4.41, 13.1, 8.01], [11.58, 5.63, 0.72], [9.87, 5.56, 5.94], [13.29, 3.05, 6.61], [7.81, 6.03, 1.46], [8.9, 4.77, 11.63], [7.01, 8.84, 12.7], [9.17, 0.59, 1.15], [7.14, 8.66, 9.82], [12.06, 12.24, 10.34], [7.44, 12.04, 4.78], [8.77, 11.93, 1.21], [11.75, 7.09, 4.67], [3.93, 1.55, 2.07], [0.04, 5.28, 9.43], [13.17, 5.35, 12.03], [5.34, 5.3, 0.29], [5.47, 9.16, 1.7], [10.13, 9.17, 3.62], [8.25, 12.49, 10.43], [2.03, 9.12, 7.52], [4.45, 6.32, 10.63], [11.5, 13.08, 4.44], [2.6, 10.86, 11.95], [5.76, 7.82, 6.09], [9.73, 3.46, 3.96], [14.01, 8.99, 10.49]]}}, "density": {"method": "The volume that VASP's r²SCAN+rVV10 gave after the learned potential's quench.", "known_error": "It was about 4% under the measured density in 32 chalcogenide glasses and films.", "g_per_cm3": 6.23}, "thermal_conductivity": {"method": "Calculated by the harmonic theory of Allen and Feldman, in r²SCAN+rVV10 without spin, by our plane-wave PAW DFT code. That relaxed the cell's atoms again at its volume, to 0.003 eV/Å, and found its force constants by perturbation theory, at 420 eV and Γ. They were interpolated to 4×4×4 wavevectors. The long-ranged forces of the Born charges are left out in this cell, and the levels there are smeared by 0.05 eV. A mode's diffusivity sums its couplings to the others by the heat flux, and we gave that sum's delta function a Gaussian's standard deviation of 0.3 meV, which is four spacings of the lower half of the modes. The modes have Bose–Einstein statistics, and the structure is frozen at every temperature. Anharmonicity, the long free paths of sound waves, any electrons' heat and a film's interfaces are left out.", "known_error": "It usually reads low, and it failed its check on changes. For about 35 chalcogenide glasses and films at room temperature, it gave a median of about 0.75 of the measured value, and 0.6 to 1.15 for eight in ten. Most bulk selenides read about 0.7, as did Ge₂Sb₂Te₅, the best-measured film, while one laboratory's films and two Te-rich glasses mostly read high. It followed the changes among bulk Ge–Ga–Se glasses, but among like tellurides it did worse than assuming none. Other temperatures are unchecked, and many such glasses soften or crystallise below 600 K.", "at_300_k_w_per_m_k": 0.164, "along_x_y_and_z_at_300_k_w_per_m_k": [0.158, 0.171, 0.164], "by_temperature_w_per_m_k": {"100 K": 0.152, "150 K": 0.159, "200 K": 0.162, "250 K": 0.163, "300 K": 0.164, "400 K": 0.165, "500 K": 0.165, "600 K": 0.165}, "notes_on_the_results": {"cautions": ["Its response to a field was very uneven, or off by over 10% by the program's estimate, so it was run again without the field."]}}, "run_times": ["r²SCAN+rVV10 relaxation, perturbation theory with a field and Allen–Feldman sums in our DFT code (100 atoms): 4,059 s on 16 vCPUs (AMD EPYC).", "r²SCAN+rVV10 relaxation, perturbation theory and Allen–Feldman sums in our DFT code (100 atoms): 3,326 s on 16 vCPUs (AMD EPYC)."]}